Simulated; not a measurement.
{"formula": "CsPbI3", "space_group": "Pnma", "property": "relaxed structure and ground state", "method": {"name": "SCAN", "program": "VASP 6.6.1", "in_general": "The crystal is relaxed with density functional theory in VASP, a plane-wave PAW code, using SCAN, a meta-GGA functional, with spin. DFT starts from a learned potential's guess (PET-MAD or PET-OMat) where that lies near the starting structure, and from the starting structure too where the guess goes far. A few collinear magnetic orders are tried wherever a moment survives, and the relaxation keeps the starting symmetry unless such an order lowers it. All this is at 0 K, for perfectly ordered crystals, without zero-point energy, spin–orbit coupling, a Hubbard U or long-range dispersion forces. VASP gives the energies, forces and stresses, and our own optimiser moves the atoms and the cell, with the stress corrected for the finite cutoff.", "caveats": ["Spin–orbit coupling, which is left out, may narrow this gap. In our tests on 186 insulators with lead, pooled over methods from PBE and r²SCAN to hybrids and G₀W₀, it took 0.3 eV off the gap in the median, and up to 1.4.", "Two forms have this group. This is the black perovskite, and the yellow form is calculated apart."]}, "values": {"volume_Å3_per_atom": 48.17, "density_g_per_cm3": 4.97, "formation_energy_eV_per_atom": -1.113, "band_gap_eV": 1.95, "least_direct_gap_eV": 1.95, "magnetic_order": "none"}, "structure": {"cell": {"a": 9.047, "b": 12.532, "c": 8.498}, "sites": [["Cs", "4c", 0.0796, 0.25, 0.4704], ["Pb", "4a", 0, 0, 0], ["I", "4c", 0.4964, 0.25, 0.5751], ["I", "8d", 0.1957, 0.537, 0.6894]], "relaxed_in": "SCAN", "starting_structure": "a measured one from the Crystallography Open Database", "before_relaxation": {"space_group": "Pnma", "cell": {"a": 8.864, "b": 12.484, "c": 8.578}, "sites": [["Cs", "4c", 0.0616, 0.25, 0.4799], ["Pb", "4a", 0, 0, 0], ["I", "4c", 0.497, 0.25, 0.5646], ["I", "8d", 0.1987, 0.5327, 0.6955]]}}, "measured": ["Measured at 295 K: a = 8.864 Å, b = 12.484 Å and c = 8.578 Å (Straus et al., Journal of the American Chemical Society, 2019; COD 4127359). The relaxed volume is 1.5% larger. In the measured cell, the relaxed fractional coordinates put every atom within 0.18 Å of its measured place."], "notes_on_the_results": {"notes": ["Relaxed CsPbI₃: space group Pnma, 20 atoms in the primitive cell, 48.17 Å³ per atom, 4.97 g/cm³", "Neighbours: Cs has 9 I (8 at 3.87 to 4.18 and 1 at 4.70 Å) [1 more I at 5.35 Å]. Pb has 6 I (2 at 3.20, 2 at 3.21 and 2 at 3.22 Å) [PbI₆ octahedron]. I1 has 2 Pb at 3.20 Å (157° apart) and 3 Cs (1 at 3.87, 1 at 3.94 and 1 at 4.70 Å). I2 has 2 Pb at 3.21 and 3.22 Å (149° apart) and 3 Cs (1 at 3.90, 1 at 4.12 and 1 at 4.18 Å).", "DFT ends in this structure both from the starting structure and from a learned potential's guess.", "Formation energy: −1.113 eV per atom, from bcc Cs (space group Im-3m), fcc Pb (space group Fm-3m) and solid I₂ (space group Cmce).", "Magnetism: no moments survive from a start with parallel spins.", "Band gap (SCAN): 1.95 eV, direct, at Γ. Spin–orbit coupling, which is left out, may narrow this gap. In our tests on 186 insulators with lead, pooled over methods from PBE and r²SCAN to hybrids and G₀W₀, it took 0.3 eV off the gap in the median, and up to 1.4."]}, "run_times": {"this_calculation": ["VASP, SCAN single point, 2 runs (20 atoms, 8 k-points, spin-polarised, light settings): 20 min each on 4 vCPUs (AMD EPYC).", "The learned potential PET-OMat, finite-difference Hessian to precondition DFT's relaxation, 3 runs (20 atoms): 8 to 11 s each on 4 vCPUs, summing to 27 s.", "VASP, SCAN relaxation, 3 runs (20 atoms): from 6.2 min (8 k-points, 4 steps) to 12 min (4 k-points, 5 steps) on 16 vCPUs (AMD EPYC), summing to 29 min.", "VASP, SCAN single point with band energies (20 atoms, 12 k-points, bands at 51 k-points): 22 min on 16 vCPUs (AMD EPYC).", "Together these used 16 vCPU-hours."]}}